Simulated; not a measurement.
{"formula": "MgCrO4", "space_group": "Cmcm", "property": "point defect", "of": {"defect": "Cr on Mg's site"}, "method": {"name": "r²SCAN supercell at one k-point, searched from several starting structures in PBEsol, relaxed in VASP, given its energies by single points in our DFT code, corrected for its size, and set against HSE06's band edges", "program": "VASP 6.6.1 for the supercells' structures, with our DFT code for their energies, our DFT code for the band edges and the permittivity, and pydefect 0.10.1 for the correction", "known_error": "This sort of defect wasn't checked systematically, but donors' levels deeper than 0.1 eV were 0.4 eV from measured ones on average, and anion vacancies' 0.6 eV; formation energies were 0.5 eV off for Schottky and Frenkel pairs, nearly all in halides, and a like calculation of neutral oxygen vacancies was 0.8 eV off. All those tests but the oxygen vacancies' had VASP's energies for the supercells, and not our DFT code's. The cells weren't relaxed again in our DFT code, which would usually change the energies only slightly. A capture's relaxation and emission peak are more sensitive to that."}, "notes": ["Charges from +4 to −2 were calculated, in a supercell of 96 atoms whose images lie 11.0 Å apart. There, at one mean-value k-point, away from Γ, VASP relaxed 40 defect structures with PBEsol, and then, with r²SCAN, the best at each charge that the defect held. A relaxation stops, often at its first step in the second functional, once it is predicted to gain under 4 meV more in the first or 8 meV in the second, and that gain is counted. One that runs out of steps may have up to 50 meV left. The size correction (after Kumagai and Oba) uses a static permittivity of 5.9 to 9.6 by axis.", "The remaining notes are on the crystal's structure and ground state.", "In a chromate or an alkali metal's vanadate, the gap in r²SCAN can be too wide, as four were by 15 to 23% in our tests."], "caution": "Some of these results are doubtful; see the notes after them.", "values": {"host_band_gap_eV": 3.78, "stable_charges": [2, 1, 0], "transition_levels": [{"charges": "+2/+1", "above_valence_band_eV": 0.57, "below_conduction_band_eV": 3.21}, {"charges": "+1/0", "above_valence_band_eV": 2.97, "below_conduction_band_eV": 0.81}], "formation_energy_with_fermi_level_at_valence_band_top_eV": {"+3": -1.75, "+2": -2.1, "+1": -1.53, "0": 1.44, "-1": 5.36, "-2": 9.79}, "formation_energy_with_fermi_level_in_mid_gap_eV": 0.36, "growth_for_these_energies": {"chemical_potentials_from_elements_at_0_K_eV": {"Cr": -4.79, "Mg": -4.97}, "in_equilibrium_with": ["solid MgO from the Materials Project", "solid MgCr₂O₄ from the Materials Project"]}, "unpaired_electrons": {"+2": 2, "+1": 3, "0": 4}, "capture_of_a_carrier": {"charge_before": 0, "captures": "hole", "zero_phonon_line_eV": 2.97, "relaxation_energy_eV": 0.32, "mean_phonon_energy_meV": null, "huang_rhys_factor": null, "classical_barrier_to_nonradiative_capture_eV": null, "emission_peak_if_radiative_eV": 2.65, "emission_width_at_300_K_eV": null}}, "structure": {"cell": {"a": 5.485, "b": 8.314, "c": 6.345}, "sites": [["Mg", "4a", 0, 0, 0], ["Cr", "4c", 0, 0.3587, 0.25], ["O", "8f", 0, 0.2467, 0.0438], ["O", "8g", 0.2479, 0.973, 0.25]], "relaxed_in": "r²SCAN", "starting_structure": "a calculated one from the Materials Project"}, "ground_state": {"method": "r²SCAN", "program": "our DFT code", "energy_above_hull_meV_per_atom": 0, "magnetic_order": "none"}, "notes_on_the_results": {"notes": ["Aligned by the mean electrostatic potential, HSE06's valence-band top lies 0.67 eV below r²SCAN's, and its conduction-band bottom 0.46 eV above r²SCAN's, whose gap is 2.65 eV with the supercell's settings. Unless it is said below, a deep level stays put while those edges move, so its depth changes by that edge's shift.", "The formation energies and levels are from single points in our DFT code with r²SCAN, at the same k-point, on the structures that VASP relaxed: the perfect cell's and the defect's at charges of +4, +3, +2, +1, 0, −1 and −2. The elements' energies are our DFT code's too, as the chemical potentials are. The structures, the spins, the orbitals that decide which states count and the relaxation that follows a capture are VASP's. So are r²SCAN's own gap and band edges above, and the energy by which the perfect crystal traps a carrier, which therefore compares only roughly with the energies here.", "No negative state was found to be stable in the gap (though the crossing (0/−1) lies only 0.13 eV inside the conduction band).", "At a charge of +2, with two unpaired electrons and 80% of the atoms' spin on one Cr, it has 6 O at 1.89 to 1.96 Å, where Mg had 6 O at 2.07 to 2.10 Å. At a charge of +1, with three unpaired electrons and 83% of the atoms' spin on one Cr, it has 6 O at 1.94 to 1.99 Å, where Mg had 6 O at 2.07 to 2.10 Å. At a charge of 0, with four unpaired electrons and 63% of the atoms' spin on one Cr, it has 6 O at 1.96 to 2.00 Å, where Mg had 6 O at 2.07 to 2.10 Å.", "By these energies the crystal can't form from O₂ at 1000 K and 1 bar (−1.10 eV for O), so the growth that needs the least of that gas is taken, whether or not it is the best.", "At a charge of 0 the defect can capture a hole from the valence-band top, which frees 2.97 eV. The atoms then move, by 0.5 amu^½ Å in mass-weighted distance, and give 0.32 eV to phonons, so the emission peaks at 2.65 eV. Of that relaxation, 0.24 eV is the correction for the cell's size, mostly for the ions' polarisation beyond it. The motion and its forces are only those within the cell. They relax too little within the cell for the phonons' energy to be told from noise, so the band's width isn't given. As it came, that energy is 97 meV, for a Huang–Rhys factor of 3.3, which is only for information. The two states' parabolas cross 5.6 eV up, which is the classical barrier to capture without light. Any error in HSE06's gap passes into these energies. This isn't the light of a transition within Cr's own d or f shells, which wasn't calculated. With so little relaxation the barrier can't be told from noise either. The hole is taken from its band's edge, though by this method it first traps itself in this crystal, by perhaps 0.25 eV, which would lower the zero-phonon line by as much. In our tests in GaN, this method's emission peaks were 0.15 to 0.9 eV too low.", "At a charge of +2 and 0 at least one starting structure didn't settle, or rearranged the whole cell, and is left out. Where Cr has a partly filled d or f shell, its levels are less sure, since r²SCAN misplaces such a shell.", "With the Fermi level at the valence-band top, the formation energy is −0.55 eV at a charge of +4. By these runs that charge is never stable, and in a larger cell the defect may not keep it.", "With the Fermi level less than 1.53 eV above the valence-band top its energy is below zero, so it would form until it had pushed the Fermi level back.", "At a charge of +3, −1 and −2, where it isn't stable, the last carriers may be the band's own, which only so small a cell holds near the defect. The size correction reaches 2.4 eV, so the energy at a charge of +3 is less sure. The level (+2/+1) lies inside r²SCAN's own valence band, and would leave the gap if it moved with that edge to HSE06's. Only the nearest neighbours are listed, so longer bonds may be left out. In such a compound of Cr, HSE06's gap may be too wide as well as too narrow, and the levels' depths err with it. The edges' error also passes into the formation energies of charged states, and of those with a shallow or localised carrier."]}, "run_times": {"this_property": ["Our DFT code, r²SCAN single point, 9 runs: from 5 s (12 atoms, 60 k-points) to 2.6 min (96 atoms, 1 k-point, spin-polarised, charged cell) on 4 vCPUs, summing to 11 min.", "Our DFT code, HSE06 single point with band energies (12 atoms, 84 k-points, bands at 1 k-point): 33 s on 16 vCPUs (AMD EPYC).", "Our DFT code, r²SCAN single point with band energies (12 atoms, 180 k-points, bands at 4 k-points): 7 s on 4 vCPUs (AMD EPYC).", "Our DFT code, r²SCAN DFPT Γ-point phonons, permittivity and Born charges with their ground state (12 atoms, 128 k-points, further k-points of its own for the field's response): 27 s on 16 vCPUs (AMD EPYC).", "pydefect, finite-size charge corrections, 37 runs: 2 to 3 s each on 4 vCPUs, summing to 81 s.", "Its runs, timed or not, include those on the perfect crystal, and any on an element, but not those behind its hull of competing phases."]}}